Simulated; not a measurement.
{"formula": "ScHf2NbC4", "space_group": "P2/m", "property": "plasma frequency and Fermi velocity", "method": {"name": "r²SCAN", "program": "The DFT code and BoltzTraP2 26.3.1", "known_error": "In our tests on 28 metals, its plasma frequencies missed the measured ones by 13% in the median and were mostly too high, most of all in the magnets Fe and FeSn, at 1.7 and 2.6 times the measured."}, "notes": ["BoltzTraP2 interpolated the bands from 4054 irreducible k-points. The sums over the Fermi surface are at 300 K, without spin–orbit coupling. The plasma frequency is Drude's, unscreened. All electrons are taken to have one mean free path λ, which isn't calculated. Correlations that make electrons heavier are left out."], "structure": {"cell": {"a": 5.608, "b": 3.248, "c": 5.63, "beta": 109.22}, "sites": [["Sc", "1a", 0, 0, 0], ["Hf", "1e", 0.5, 0.5, 0], ["Hf", "1g", 0.5, 0, 0.5], ["Nb", "1f", 0, 0.5, 0.5], ["C", "2m", 0.2455, 0, 0.7436], ["C", "2n", 0.2497, 0.5, 0.2577]], "relaxed_in": "r²SCAN", "starting_structure": "a calculated one from the Alexandria database"}, "values": {"plasma_frequency_eV": 3.36, "rms_fermi_velocity_1e5_m_per_s": 6.15, "resistivity_times_mean_free_path_1e-16_ohm_m2": 27.8, "lowest_plasma_frequency_eV": 3.27, "highest_plasma_frequency_eV": 3.5, "resistivity_times_mean_free_path_along_best_axis_1e-16_ohm_m2": 25.2, "resistivity_times_mean_free_path_along_worst_axis_1e-16_ohm_m2": 29.4}, "ground_state": {"method": "r²SCAN", "program": "dft", "energy_above_hull_meV_per_atom": 19, "magnetic_order": "none"}, "notes_on_the_results": {"notes": ["The plasma frequency is 3.50 eV at 6° from [10−1], 3.30 along b and 3.27 at 6° from [101], with a root mean square of 3.36. On their own k-mesh, these sums have 0.14 states per eV and atom at the Fermi level.", "The resistivity times λ is 25.2 × 10⁻¹⁶ Ω m² at 7° from [10−1], 29.1 along b and 29.4 at 7° from [101], with a harmonic mean of 27.8."]}, "run_times": {"this_property": ["r²SCAN single point with band energies, 8 runs (8 atoms, 432 k-points): from 6 s (bands at 320 k-points) to 19 s (bands at 2,027 k-points) on 16 vCPUs (AMD EPYC), summing to 93 s.", "BoltzTraP2, band interpolation and Boltzmann transport, 3 runs (8 atoms, 6 bands): from 6 s (200 irreducible k-points) to 13 s (1,456 irreducible k-points) on 4 vCPUs (AMD EPYC), summing to 28 s.", "BoltzTraP2, band interpolation and Boltzmann transport (8 atoms, 6 bands, 4,054 irreducible k-points): 37 s on 32 vCPUs (AMD EPYC).", "Together these used 46 vCPU-minutes."]}}